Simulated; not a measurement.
{"formula": "Ti2FeRh2CuAl2", "space_group": "P-4m2", "property": "phonon-limited electrical resistivity", "method": {"name": "An attempt at harmonic phonons and their coupling to the electrons by linear response in r²SCAN, without spin–orbit coupling, and then at the Boltzmann equation, whose result our own script scales to the converged plasma energy", "program": "dft", "known_error": "In our tests it gave 0.35 to 1.6 times the measured resistivities of 37 compounds, and typically 0.85 times."}, "notes": ["The remaining notes are on the crystal's structure and ground state.", "r²SCAN puts the magnetic metals Cr, Fe and Co too low in energy beside many of their compounds, so one that has been made can seem unstable, most of all where that element is among its competing phases.", "r²SCAN can give a metal moments that are too large, or that the real one lacks, and can choose the wrong order."], "caution": "Some of these results are doubtful; see the notes after them.", "structure": {"cell": {"a": 4.24, "c": 6.038}, "sites": [["Ti", "2g", 0, 0.5, 0.2414], ["Fe", "1a", 0, 0, 0], ["Rh", "1b", 0.5, 0.5, 0], ["Rh", "1d", 0, 0, 0.5], ["Cu", "1c", 0.5, 0.5, 0.5], ["Al", "2g", 0, 0.5, 0.7509]], "relaxed_in": "r²SCAN", "starting_structure": "a calculated one from the Open Quantum Materials Database"}, "values": {"resistivity_300K_microohm_cm": null}, "ground_state": {"method": "r²SCAN", "program": "dft", "energy_above_hull_meV_per_atom": 12, "magnetic_order": "antiferromagnetic"}, "notes_on_the_results": {"notes": ["No value is given. The ground state has moments, which a run in PBEsol didn't keep, and this calculation is of the crystal without them.", "The run's numbers follow all the same. They may be far off.", "The DFT code relaxed the crystal again in r²SCAN, where its volume is 1.3% smaller. Linear response gave its harmonic phonons and their coupling to the electrons, on a mesh that stands for a supercell 12 Å wide. The electrons' smearing of 0.4 eV, with which the phonons were calculated, can hide a weak charge-density wave. For the sums over the Fermi surface, the phonons and their coupling were interpolated onto a much denser mesh.", "By the Boltzmann equation, phonons give a perfect crystal 35.3 μΩ cm at 300 K, as the inverse of its mean conductivity. It is 32.1 in the plane of a and b, and 44.2 along c.", "Carriers, in r²SCAN: a plasma energy of 2.81 eV, 0.39 states per eV per atom at the Fermi level, and a root mean square speed of 0.32 × 10⁶ m/s. The plasma energy is a root mean square over directions. It is 2.90 in the plane of a and b, and 2.62 along c. The density of states is averaged over much less than 0.1 eV, and a mean over that range differs from it.", "Scattering: λ = 0.22, and λ_tr = 0.26 with each collision counted by how much it turns the current. Half of λ_tr comes from phonons under 16.3 meV. The lifetime, by Drude's formula, is 17.5 fs.", "In μΩ cm, the resistivity is 1207 λ_tr over the square of the plasma energy in eV, times 0.94 for how fully 300 K excites the phonons, and times 0.96 for the rest: the current favours the states that scatter least, and the bands change within kT of the Fermi level. With only the temperature and the phonons' excitation changed, as in Ziman's formula, it rises by 0.372% per K at 300 K, and falls to 5.07 μΩ cm at 77 K, where that formula errs high. Half of the resistivity at 77 K comes from phonons under 14.3 meV.", "The mean free path, weighted by the current, is 6.19 nm. A square wire 8 nm wide along a, the best of three directions at right angles, would have 54.5 μΩ cm, if its walls scatter every electron diffusely. Wires in other directions may differ: in our two tests on cubic metals, they gave up to 7% more in NiAl, and about twice as much in ReO₃.", "By Drude's formula, the resistivity is scaled from the plasma energy on the Fermi surface's mesh to the converged one. The mean free path isn't scaled, and its change with the mesh isn't given. With an eighth of the points on the mesh for the Fermi surface, the resistivity comes out 1% lower, and the wire's differs by 1%. The full mesh's density of states is within 3% of the converged one. The phonons' own mesh wasn't refined. At q = (0.5, 0, 0), q = (0.5, 0, 0.5), q = (0.5, 0.5, 0) and q = (0.5, 0.5, 0.5) in the reciprocal axes of the cell that is given, where a distortion would double the primitive cell, the phonons are merely interpolated, so an instability there could be missed."]}, "run_times": {"this_property": ["r²SCAN single point, 2 runs (8 atoms): 14 s (96 k-points) and 32 s (810 k-points) on 4 vCPUs (Intel Xeon).", "r²SCAN relaxation (8 atoms, 384 k-points, 6 steps): 36 s on 4 vCPUs (Intel Xeon).", "r²SCAN DFPT electron–phonon coupling with its ground state, Boltzmann resistivity and Eliashberg equations (8 atoms, 486 k-points, 18-point q-mesh, 9,216-point fine k- and q-mesh): 11 min on 60 vCPUs (Intel Xeon).", "Together these used 11 vCPU-hours."]}}